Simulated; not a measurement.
{"formula": "RbNaMoF6", "space_group": "P-31c", "property": "orbital make-up of the electronic states", "method": {"name": "r²SCAN+U (U = 2.7 eV on Mo), with Löwdin's projections of the states", "program": "our DFT code", "known_error": "In our tests on eleven compounds of Cr to Ni, VASP's U, which acts on other orbitals than our DFT code's, gave the d states 1 to 9 points more of the valence edge, in one made the lowest empty state another band's, and moved the d states' centre up by up to 0.4 eV and the anion's p down by up to 0.6 in the five where those were compared, while another choice of orbitals often changes a share by 10 to 60% of itself."}, "notes": ["Our DFT code projects the states on free atoms' orbitals, made orthogonal by Löwdin's method, and our own script averages over energy, so counts and shares are approximate.", "A shell's centre is the mean energy of the middle 80% of its filled states, over all its element's atoms, and its marks are the means around their 10% and 90% points. Its count includes its share of the bonds, so a formally empty shell has one too.", "What a shell has below the lowest energy that is counted, as in the 2s bands of N, O and F, is left out, so its count can be short.", "Energies are from the valence-band top, and states are counted down to −12 eV, or −17 for Rb 4p. A shell may have gaps between its marks, so its centre is a mean and needn't be a level. Weight in a distant band can pull a mark far out, and the centre too.", "The U lowers the filled states of the shell that it acts on and raises the empty ones, so these figures depend on its size.", "The shares of the highest filled and the lowest empty state are means over any states that are degenerate with them. Those within 0.3 eV can differ, since a flatter band nearby can outweigh that state.", "The rest of the states lies in shells that aren't named, such as most elements' outer s, or in no orbital, as between the atoms. Most metals' empty p shells aren't projected on, so their neighbours' counts and shares take in part of that weight.", "These states are calculated without spin–orbit coupling, which would split Rb 4p.", "The remaining notes are on the crystal's structure and ground state.", "The gap in r²SCAN+U may be too narrow, but a U on Mo or W can also open a gap in a crystal that is really a metal.", "r²SCAN+U can choose the wrong magnetic order, or give one to a crystal that really has none."], "caution": "The crystal's structure or ground state is in some doubt; see the notes after the results.", "values": {"filled_shells": {"Rb 4p": {"electrons_per_atom": 6.0, "centre_eV": -8.96, "lower_mark_eV": -9.0, "upper_mark_eV": -8.6}, "Mo 4d": {"electrons_per_atom": 3.4, "centre_eV": -3.84, "lower_mark_eV": -6.0, "upper_mark_eV": 0.0}, "F 2p": {"electrons_per_atom": 5.6, "centre_eV": -4.08, "lower_mark_eV": -5.6, "upper_mark_eV": -3.2}}, "shares_within_0.3_eV_of_the_valence_band_top_percent": {"Mo 4d": 58, "F 2p": 38, "the rest": 4}, "shares_within_0.3_eV_of_the_conduction_band_bottom_percent": {"Mo 4d": 75, "F 2p": 20, "the rest": 5}, "shares_of_the_highest_filled_state_percent": {"Mo 4d": 58, "F 2p": 40, "the rest": 3}, "shares_of_the_lowest_empty_state_percent": {"Mo 4d": 74, "F 2p": 19, "the rest": 7}, "other_spins_edge_below_the_valence_band_top_eV": 3.07, "other_spins_edge_above_the_conduction_band_bottom_eV": 1.08, "top_and_bottom_have_opposite_spins": false}, "structure": {"cell": {"a": 5.722, "c": 11.846}, "sites": [["Rb", "2b", 0, 0, 0], ["Na", "2c", "1/3", "2/3", 0.25], ["Mo", "2d", "2/3", "1/3", 0.25], ["F", "12i", 0.0444, 0.3924, 0.6547]], "relaxed_in": "r²SCAN+U (U = 2.7 eV on Mo)", "starting_structure": "a calculated one from the Alexandria database"}, "ground_state": {"method": "r²SCAN+U", "program": "our DFT code", "energy_above_hull_meV_per_atom": 31, "magnetic_order": "ferromagnetic", "kind_of_order_is_decided_in_this_method": false}, "notes_on_the_results": {"notes": ["The highest energy at which Rb 4p holds most of the states is −8.90 eV, and the next band begins 2.75 eV above that.", "The remaining notes are on the crystal's structure and ground state.", "The magnetic order is undecided, since the lowest states are too close to rank with confidence.", "The electrons with a U may settle in several states, and this is the lowest that a search found in this cell."]}, "run_times": {"this_property": ["Our DFT code, r²SCAN+U single point with density of states (18 atoms, 75 k-points, 605-point k-mesh for the density of states, spin-polarised): 38 s on 16 vCPUs (AMD EPYC)."]}}